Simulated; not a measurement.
{"formula": "RuO2", "space_group": "Pa-3", "property": "vacancy", "of": {"defect": "Ru vacancy", "charge": 0}, "method": {"name": "r²SCAN supercell, relaxed in a fixed cell", "program": "dft", "known_error": "In 25 pure metals the vacancy's energy was 0.3 eV from the measured one on average and up to 1.1 eV off; no alloy or metallic compound was checked, and of magnetic compounds only two oxides, whose O vacancies were 0.3 and 0.9 eV too high."}, "notes": ["It is in an antiferromagnetic supercell of 96 atoms that repeats every 9.7 Å.", "In the compound the chemical potential of Ru is at most its element's, and wherever it is lower, the vacancy costs less by as much.", "The remaining notes are on the crystal's structure and ground state.", "A real form can lie above another if it is made at high pressure or temperature. DFT can also misrank two forms, as r²SCAN puts rutile above anatase, and hcp Co above bcc.", "Without a U, r²SCAN can turn an insulating oxide or halide with moments into a metal.", "r²SCAN can give a metal moments that are too large, or that the real one lacks, and can choose the wrong order."], "caution": "The crystal's structure or ground state is in some doubt; see the notes after the results.", "structure": {"cell": {"a": 4.848}, "sites": [["Ru", "4a", 0, 0, 0], ["O", "8c", 0.3503, 0.3503, 0.3503]], "relaxed_in": "r²SCAN", "starting_structure": "a calculated one from the Materials Project"}, "values": {"formation_energy_with_its_atom_put_in_its_element_eV": 4.3, "the_same_with_no_atom_moved_eV": 6.37, "element_as": "hcp Ru (space group P6_3/mmc)", "change_of_net_moment_muB": 0.9}, "ground_state": {"method": "r²SCAN", "program": "dft", "energy_above_hull_meV_per_atom": 74, "magnetic_order": "antiferromagnetic"}, "notes_on_the_results": {"notes": ["Relaxing moves the nearest atoms: 6 O by 0.19 Å outwards on average.", "A learned potential (PET-OMat) gave DFT its first guess, and found no other low minimum by pushing the atoms around this vacancy.", "The remaining notes are on the crystal's structure and ground state.", "The crystal lies 74 meV per atom above another structure of this formula, a measured one (COD 9007541) in space group P4_2/mnm.", "The ground state leaves out spin–orbit coupling, which is strong on Ru, and can change or remove the moments, and with them the order and any gap."]}, "run_times": {"this_property": ["The learned potential PET-OMat, relaxations of a supercell with a vacancy (95 atoms, 1 defect position): 63 s on 16 vCPUs (Intel Xeon).", "r²SCAN relaxation in a fixed cell, 2 runs (3×3×3 k-mesh, spin-polarised, 4 steps): 2.2 min (95 atoms) and 2.6 min (96 atoms) on 16 vCPUs (AMD EPYC).", "r²SCAN single point, 3 runs (spin-polarised): from 13 s (12 atoms, 216 k-points) to 2.2 min (95 atoms, 3×3×3 k-mesh) on 16 vCPUs (AMD EPYC), summing to 3.3 min.", "r²SCAN single point (95 atoms, 192 k-points, spin-polarised): 7.2 min on 32 vCPUs (AMD EPYC).", "Together these used 6.3 vCPU-hours.", "Its runs, timed or not, include those on the perfect crystal, but not any shared ones behind its element's energy."]}}